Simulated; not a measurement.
{"material": "amorphous SiO₂/largely crystalline HfO₂ with an oxide layer of 50% In and 50% Nb, at 10.9×10¹⁴ cations/cm²", "family": "thinner and thicker dipole layers between amorphous silica and largely crystalline hafnia", "design": {"dopant": "Nb", "codopant": "In", "share": 50, "cations": 12}, "added_cations_1e14_per_cm2": {"In": 5.44, "Nb": 5.44}, "method": "Learned potentials made this structure. NEP89 quenched the two films, and PET-MAD relaxed them, and then, with every mass set to 25 u, melted the middle of the stack at 5000 K, held it at 3200 K for 4.5 ps, cooled it to 1400 K in 9 ps and then to 100 K, and relaxed it. r²SCAN at 500 eV (PAW, Γ point, dipole correction) then relaxed it for up to 12 steps, towards 0.12 eV/Å. Atoms tagged 0 stayed where the potentials put them, and those tagged 2 moved as one body. The undoped stacks' and crystalline oxides' values were calculated beforehand in the DFT code, with the same PAW files. A threshold shift is the vacuum step of a blank, which is the same stack with a layer of HfO₂, less this stack's. The blank's layer has as many cations as this one. What HSE06 adds to the blank is taken from a blank with eight. No cell was tested for whether bonds still join the silica to the hafnia.", "check_against_measurements": "At this dose the method failed its check. With La, Al and Y, mean shifts from the blank were 0.37 V off, where predicting no shift gives 0.29, though the three came out in the measured order. From the stack with no layer, which wasn't the check's zero, they were 0.20 V off. The measured values were interpolated or scaled from other doses, and the other elements and quantities are unchecked at this one. No measured shift was compared for In. No measured shift was compared for Nb.", "limits": "There is no silicon channel, gate metal or fixed charge, and the layer was put at the interface by hand. The potentials have no explicit long-range electrostatics. PET-MAD's energies favour large dipoles more than r²SCAN's do, so it probably exaggerates differences between layers. The slab's free faces can set its gap. The melt's height is fixed by an assumed volume for each oxide, which the added thickness mostly repeats.", "note": "This is one small glass. Its step scatters from glass to glass by 0.6 to 1.2 V, depending on the layer, so only the mean of many is a prediction. A state's shares are as the DFT code divides it among the atoms, and another division would give other shares.", "zero_of_the_shifts": "The blank only adds HfO₂ to HfO₂, which should shift nothing, yet its vacuum step lies 0.41 ± 0.05 V from that of the stack with no layer, for an unknown cause. So the zero of these shifts is unsure by about that much, and those from the blank were mostly more negative than the measured ones. This layer's mean shift is negative from the blank and positive from the stack with no layer, so the calculation doesn't show which way it moves a threshold.", "threshold_shift_of_all_cells_V": {"mean": -0.185, "standard_error": 0.071, "cells": 127, "mean_from_the_stack_with_no_layer": 0.226}, "r2SCAN": {"vacuum_step_hafnia_less_silica_eV": -1.018, "slab_gap_eV": 2.881, "highest_filled_state_shares": {"O": 0.95, "Si": 0.0, "Hf": 0.05, "Nb": 0.0, "In": 0.0}, "lowest_empty_state_shares": {"O": 0.37, "Si": 0.01, "Hf": 0.03, "Nb": 0.44, "In": 0.16}, "threshold_shift_V": -0.758, "largest_force_left_eV_per_angstrom": 0.189, "dopants": {"In": {"effective_coordination_number": 4.98, "oxygen_bond_angstrom": 2.131, "share_of_its_oxygens_on_Si": 0.26, "share_of_its_oxygens_on_Hf": 0.43}, "Nb": {"effective_coordination_number": 4.43, "oxygen_bond_angstrom": 1.914, "share_of_its_oxygens_on_Si": 0.11, "share_of_its_oxygens_on_Hf": 0.67}}, "Si_O_Si_bridges": 44, "oxygens_on_one_Si": 8, "O_O_bonds": 0}, "structure_from_the_learned_potentials": {"cell_angstrom": [10.5, 10.5, 31.0], "elements": "O Si O Si O O O O O O Si O Si O O O O Si O Si O O O Si O O Si O O O O Si Si Si O O Si O Si O O O O O O O Si Si Si O Si O Si Si O Si O O O O Si O Si Si O O O O O O Si O O Hf O O O O O O O Hf O O Hf O O Hf Hf Hf Hf O O O O O Hf O O O O O Hf O Hf Hf Hf O Hf O Hf Hf O O O Hf O Hf Hf O O O O Hf O O O O O O Hf O O Hf O O Hf O O Hf Hf O O O Nb In O Nb O O In O O O O O In O O O O Nb O O Nb O O In O In O Nb O O O O O Nb O In", "tags": "100011000101101101011011100110011111000111001110001001111000010000000100112112122211122211122211212112212121122112112112212212222112221121122211111111111111111111111111111111111111", "positions_angstrom": [[2.868, 3.709, 12.037], [8.499, 0.38, 6.558], [6.005, 5.307, 8.151], [9.253, 5.872, 7.093], [5.228, 2.372, 11.73], [7.116, 3.605, 9.729], [2.183, 1.842, 8.339], [8.112, 10.235, 8.002], [0.698, 2.908, 6.419], [6.32, 9.032, 9.582], [9.8, 2.844, 7.266], [9.183, 4.961, 10.382], [1.033, 1.995, 9.51], [5.594, 0.103, 7.532], [0.406, 3.124, 13.029], [8.066, 2.51, 11.677], [1.512, 9.627, 8.008], [6.554, 8.127, 10.902], [10.091, 1.973, 8.602], [9.022, 6.539, 9.94], [4.639, 4.297, 10.178], [7.318, 10.379, 5.546], [6.662, 0.939, 9.993], [4.435, 3.831, 11.746], [6.575, 0.666, 12.827], [7.854, 5.862, 6.261], [1.434, 7.113, 6.244], [9.388, 1.42, 14.889], [2.96, 8.308, 9.89], [1.994, 0.681, 5.979], [9.397, 4.352, 7.632], [0.621, 7.019, 11.971], [1.951, 0.33, 12.104], [1.253, 3.89, 11.907], [0.866, 5.444, 12.077], [7.546, 8.682, 12.1], [5.011, 2.874, 6.344], [5.503, 6.865, 6.043], [4.252, 7.87, 6.051], [7.491, 6.905, 10.382], [3.367, 9.879, 11.92], [1.512, 0.9, 10.627], [9.069, 6.907, 8.357], [4.816, 9.271, 5.335], [10.311, 7.32, 10.572], [2.16, 7.588, 12.142], [8.018, 4.014, 10.99], [2.5, 8.381, 8.4], [2.096, 2.129, 6.735], [8.59, 2.023, 6.536], [3.425, 8.328, 11.413], [5.71, 4.23, 5.762], [5.738, 3.947, 9.027], [8.487, 8.116, 13.324], [5.012, 7.835, 11.513], [6.701, 1.598, 11.481], [0.946, 3.367, 10.377], [1.685, 7.072, 7.864], [0.053, 6.23, 6.126], [9.991, 10.393, 6.252], [1.025, 9.971, 6.478], [2.343, 4.51, 15.354], [6.66, 10.376, 8.714], [6.28, 5.552, 6.55], [3.852, 8.416, 7.518], [5.303, 1.534, 5.462], [3.381, 3.003, 6.309], [5.571, 2.79, 7.888], [1.128, 8.597, 5.649], [7.768, 5.853, 16.884], [5.718, 0.02, 5.909], [2.946, 6.941, 5.558], [6.131, 3.892, 20.263], [6.738, 2.797, 21.837], [6.359, 9.152, 23.845], [7.897, 8.454, 18.048], [0.405, 0.593, 19.246], [6.356, 3.906, 23.846], [6.314, 1.388, 20.463], [8.109, 3.579, 25.657], [8.108, 8.831, 25.658], [4.606, 5.02, 24.14], [3.072, 1.165, 19.462], [1.188, 10.247, 21.975], [9.872, 0.386, 21.248], [9.857, 9.154, 23.841], [1.115, 1.137, 25.605], [8.107, 10.268, 24.132], [9.166, 4.883, 18.176], [2.679, 1.172, 21.526], [9.979, 3.66, 21.541], [9.86, 1.179, 23.65], [4.609, 1.137, 25.604], [2.855, 3.907, 23.847], [4.018, 4.049, 17.272], [2.585, 1.242, 13.295], [4.609, 10.267, 24.132], [4.449, 10.46, 21.991], [1.106, 3.577, 25.665], [7.891, 6.124, 19.465], [5.364, 6.203, 19.222], [6.358, 6.43, 23.655], [2.857, 7.683, 25.236], [5.769, 7.883, 21.058], [2.857, 2.43, 25.232], [6.433, 5.885, 21.036], [9.858, 2.433, 25.233], [2.714, 4.398, 19.366], [9.465, 9.753, 18.211], [1.103, 8.83, 25.659], [1.108, 5.018, 24.139], [0.959, 7.568, 19.626], [5.159, 7.991, 17.504], [2.86, 1.184, 23.644], [8.07, 10.092, 22.002], [1.884, 4.725, 17.429], [4.603, 3.577, 25.66], [2.888, 4.953, 21.274], [4.287, 7.916, 19.485], [9.861, 3.902, 23.846], [8.1, 1.14, 25.602], [1.028, 4.936, 21.989], [1.114, 6.39, 25.608], [1.106, 10.27, 24.131], [7.811, 0.426, 17.137], [2.862, 6.433, 23.652], [2.856, 9.158, 23.85], [9.857, 6.429, 23.655], [8.109, 6.389, 25.61], [7.978, 4.055, 14.599], [6.182, 9.911, 21.184], [6.356, 1.18, 23.646], [4.609, 8.827, 25.658], [6.358, 7.681, 25.237], [7.952, 3.181, 17.919], [5.473, 1.668, 17.922], [9.858, 7.686, 25.234], [4.743, 5.266, 22.016], [2.726, 6.898, 20.55], [6.356, 2.432, 25.23], [8.11, 5.019, 24.137], [4.608, 6.387, 25.614], [2.421, 8.781, 18.904], [0.777, 2.142, 21.432], [1.882, 8.452, 16.771], [0.171, 10.272, 14.583], [8.734, 9.302, 14.412], [6.84, 6.959, 17.968], [7.934, 4.69, 21.989], [1.724, 2.56, 17.411], [7.546, 0.507, 14.82], [3.658, 2.934, 21.353], [0.223, 8.118, 17.707], [4.974, 4.655, 13.049], [9.696, 3.764, 19.684], [8.576, 2.165, 21.68], [9.993, 3.403, 14.809], [2.482, 6.716, 17.054], [0.655, 10.075, 12.639], [3.012, 10.203, 16.864], [10.413, 4.393, 16.612], [6.809, 5.245, 13.913], [5.621, 10.363, 15.211], [0.485, 5.81, 18.747], [4.157, 4.158, 15.402], [7.3, 4.925, 12.099], [5.285, 9.701, 19.356], [4.553, 0.86, 13.64], [0.425, 10.424, 16.795], [5.118, 10.135, 17.207], [10.038, 8.877, 20.124], [7.282, 1.628, 18.533], [1.444, 8.607, 15.042], [4.769, 2.534, 14.875], [5.499, 5.504, 15.327], [7.576, 6.956, 14.021], [9.968, 7.487, 13.044], [1.809, 0.886, 18.036], [8.492, 0.475, 19.557], [4.373, 3.033, 19.214]]}, "structure_after_r2SCAN": {"cell_angstrom": [10.5, 10.5, 31.0], "elements": "O Si O Si O O O O O O Si O Si O O O O Si O Si O O O Si O O Si O O O O Si Si Si O O Si O Si O O O O O O O Si Si Si O Si O Si Si O Si O O O O Si O Si Si O O O O O O Si O O Hf O O O O O O O Hf O O Hf O O Hf Hf Hf Hf O O O O O Hf O O O O O Hf O Hf Hf Hf O Hf O Hf Hf O O O Hf O Hf Hf O O O O Hf O O O O O O Hf O O Hf O O Hf O O Hf Hf O O O Nb In O Nb O O In O O O O O In O O O O Nb O O Nb O O In O In O Nb O O O O O Nb O In", "tags": "100011000101101101011011100110011111000111001110001001111000010000000100112112122211122211122211212112212121122112112112212212222112221121122211111111111111111111111111111111111111", "positions_angstrom": [[2.876, 3.522, 12.013], [8.499, 0.38, 6.558], [6.005, 5.307, 8.151], [9.253, 5.872, 7.093], [5.226, 2.334, 11.69], [7.129, 3.62, 9.705], [2.183, 1.842, 8.339], [8.112, 10.235, 8.002], [0.698, 2.908, 6.419], [6.345, 9.024, 9.582], [9.8, 2.844, 7.266], [9.174, 4.934, 10.461], [1.029, 2.026, 9.466], [5.594, 0.103, 7.532], [0.316, 2.976, 12.675], [8.037, 2.47, 11.648], [1.512, 9.627, 8.008], [6.579, 8.084, 10.872], [10.091, 1.973, 8.602], [9.056, 6.496, 9.938], [4.655, 4.309, 10.2], [7.318, 10.379, 5.546], [6.639, 0.964, 9.932], [4.437, 3.767, 11.739], [6.499, 0.527, 12.678], [7.854, 5.862, 6.261], [1.434, 7.113, 6.244], [9.337, 1.11, 14.484], [2.962, 8.29, 9.88], [1.994, 0.681, 5.979], [9.397, 4.352, 7.632], [0.672, 6.951, 11.932], [1.801, 0.165, 11.98], [1.29, 3.843, 11.763], [1.002, 5.388, 12.051], [7.562, 8.609, 12.077], [5.011, 2.874, 6.344], [5.503, 6.865, 6.043], [4.252, 7.87, 6.051], [7.517, 6.863, 10.36], [3.351, 9.869, 11.822], [1.452, 0.951, 10.61], [9.069, 6.907, 8.357], [4.816, 9.271, 5.335], [10.399, 7.236, 10.509], [2.231, 7.51, 12.12], [7.967, 3.998, 11.019], [2.5, 8.381, 8.4], [2.096, 2.129, 6.735], [8.59, 2.023, 6.536], [3.458, 8.278, 11.383], [5.71, 4.23, 5.762], [5.738, 3.947, 9.027], [8.451, 7.897, 13.26], [5.033, 7.804, 11.48], [6.681, 1.558, 11.439], [1.067, 3.47, 10.187], [1.685, 7.072, 7.864], [0.053, 6.23, 6.126], [9.991, 10.393, 6.252], [1.025, 9.971, 6.478], [2.153, 4.262, 15.014], [6.66, 10.376, 8.714], [6.28, 5.552, 6.55], [3.852, 8.416, 7.518], [5.303, 1.534, 5.462], [3.381, 3.003, 6.309], [5.571, 2.79, 7.888], [1.128, 8.597, 5.649], [7.707, 5.501, 16.246], [5.718, 0.02, 5.909], [2.946, 6.941, 5.558], [5.87, 3.319, 19.64], [6.312, 2.29, 21.342], [5.966, 8.588, 23.322], [7.436, 7.976, 17.439], [0.042, 0.13, 18.785], [5.963, 3.342, 23.323], [5.931, 0.851, 20.02], [7.716, 3.015, 25.134], [7.715, 8.267, 25.135], [4.213, 4.456, 23.617], [2.761, 0.7, 18.99], [0.808, 9.702, 21.458], [9.473, -0.132, 20.762], [9.464, 8.59, 23.318], [0.722, 0.573, 25.082], [7.714, 9.704, 23.608], [8.833, 4.442, 17.7], [2.302, 0.63, 21.033], [9.584, 3.128, 21.012], [9.467, 0.615, 23.127], [4.216, 0.573, 25.081], [2.462, 3.343, 23.324], [3.728, 3.63, 16.946], [2.24, 0.877, 13.377], [4.216, 9.703, 23.609], [4.045, 9.888, 21.479], [0.712, 3.013, 25.142], [7.493, 5.638, 18.82], [5.02, 5.684, 18.599], [5.965, 5.866, 23.132], [2.464, 7.119, 24.713], [5.373, 7.319, 20.508], [2.464, 1.866, 24.709], [6.085, 5.362, 20.419], [9.465, 1.869, 24.71], [2.329, 3.804, 18.982], [9.058, 9.247, 17.724], [0.71, 8.266, 25.136], [0.714, 4.454, 23.616], [0.591, 7.11, 19.2], [4.773, 7.538, 16.958], [2.467, 0.62, 23.121], [7.686, 9.534, 21.493], [1.59, 4.289, 17.098], [4.21, 3.013, 25.137], [2.521, 4.438, 20.837], [3.912, 7.365, 18.935], [9.468, 3.338, 23.322], [7.707, 0.576, 25.079], [0.632, 4.396, 21.482], [0.721, 5.826, 25.085], [0.713, 9.706, 23.608], [7.646, 0.12, 16.724], [2.469, 5.869, 23.129], [2.463, 8.594, 23.327], [9.464, 5.865, 23.132], [7.716, 5.825, 25.087], [7.839, 3.632, 14.349], [5.794, 9.372, 20.679], [5.963, 0.616, 23.123], [4.216, 8.263, 25.135], [5.965, 7.117, 24.714], [7.557, 2.842, 17.267], [5.257, 1.192, 17.492], [9.465, 7.122, 24.711], [4.44, 4.681, 21.453], [2.39, 6.345, 20.034], [5.962, 1.868, 24.707], [7.716, 4.455, 23.614], [4.215, 5.823, 25.091], [2.043, 8.388, 18.533], [0.39, 1.625, 20.952], [1.595, 8.012, 16.435], [0.163, 10.005, 14.262], [8.712, 9.027, 14.382], [6.429, 6.424, 17.251], [7.542, 4.197, 21.45], [1.426, 2.108, 16.931], [7.451, 0.223, 14.572], [3.355, 2.375, 20.928], [-0.116, 7.608, 17.283], [4.892, 4.58, 13.105], [9.203, 3.148, 19.152], [8.157, 1.664, 21.234], [9.892, 3.063, 14.44], [2.231, 6.289, 16.91], [0.566, 9.701, 12.272], [2.72, 9.769, 16.474], [10.208, 4.031, 16.226], [6.783, 5.034, 14.003], [5.464, 10.019, 14.886], [0.123, 5.298, 18.442], [3.957, 3.935, 15.12], [7.156, 4.855, 12.104], [4.892, 9.177, 18.877], [4.361, 0.598, 13.483], [0.165, 9.893, 16.407], [4.839, 9.676, 16.811], [9.614, 8.394, 19.635], [7.026, 1.331, 18.127], [1.316, 8.175, 14.683], [4.574, 2.309, 14.601], [5.389, 5.274, 15.439], [7.486, 6.772, 13.909], [9.904, 7.238, 12.945], [1.465, 0.438, 17.604], [8.118, -0.016, 19.094], [4.048, 2.496, 18.79]]}, "run_times": ["melt and quench of 2 cells with the learned potential PET-MAD, 64 runs (180 atoms): 2,372 to 5,645 s each on 4 vCPUs (AMD EPYC, Intel Xeon).", "r²SCAN relaxation, 128 runs (180 atoms): 135 to 1,018 s each on 16 vCPUs (AMD EPYC, Intel Xeon).", "HSE06 single point, 4 runs (180 atoms): 771 to 895 s each on 16 vCPUs (AMD EPYC)."]}